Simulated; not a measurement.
{"what": "Decomposition of WOI4 in the gas", "formula": "WOI4", "about": "The first step by which one uncharged molecule falls into two, in the gas, which competes with atomic layer deposition. Routes of several steps, chains of radicals, reactions between molecules and those on surfaces weren't searched, and any of them can be far faster. The molecule is a precursor, a co-reactant or a possible by-product of a cycle that deposits a conductor, and may never have been made. Formulas show which atoms are joined, and no multiple bonds.", "method": {"program": "The DFT code, in Gaussian basis sets, with all electrons and scalar relativity (X2C), but for the values that are marked as in plane waves.", "search": "The learned potential OrbMol-v2 searched each species' shapes, conformers and spins. It also ranked the breaking of every bond outside a ring, and the usual eliminations, in which an atom or group moves through a ring of up to six to another that then leaves. It sought the saddles of up to six with low products. DFT followed the loss of each ligand from a metal, and what the potential found likeliest of the rest. Retro-ene steps, those that break two bonds of a ring, and most within one alkyl group weren't searched.", "structures": "The lowest few forms of each low spin, and the saddles, were relaxed in PBE0-D3(BJ), which also gave the harmonic vibrations. That used x2c-TZVPPall on C and H, and the energies' basis on other atoms.", "energies": "Single points on those structures, each with a search for lower electronic states, in x2c-TZVPPall (quadruple zeta from K on) with added diffuse functions, and with no counterpoise correction. Open shells are unrestricted, and so is a singlet where that lowers it. Each species has the spin that is lowest in ωB97M-V, which is the main method, and a saddle has the molecule's. ωB97M(2) is a double hybrid, which can fail badly for a partly filled d shell.", "CCSD(T)": "On restricted Hartree–Fock orbitals, in x2c-TZVPPall, plus MP2's change on going to x2c-QZVPPall with added diffuse functions. Hf to Hg instead have cc-pwCVTZ-PP and cc-pwCVQZ-PP, with core potentials. The valence is correlated, with any shells just under it. It isn't extrapolated to a complete basis.", "plane_waves": "Four functionals that are used on metals' surfaces are shown for comparison, and enter no rate. They are PAW single points on the same structures and spins, with 10 Å or more between periodic images, and cutoffs centred on 510 or 570 eV. RPBE has no dispersion, and optB88-vdW is close kin to rev-vdW-DF2, so their agreement shows little.", "thermal_terms": "An ideal gas of rigid rotors with unscaled harmonic vibrations, in one conformer. The entropy of modes under about 100 cm⁻¹ is damped by Grimme's formula. All the methods share these terms, and the spin–orbit shift.", "charges_and_bond_orders": "Intrinsic charges come from the DFT code's own form of intrinsic atomic orbitals, and bond orders are Wiberg–Mayer indices in similar orbitals.", "rates": "A channel with a saddle has transition-state theory's rate, with no tunnelling. One without is a rough ceiling, as no path was calculated: the equilibrium constant, times the rate at which its products would rejoin at every collision of hard spheres 5 Å across. That ceiling and kT/h cap every channel. A barrier to rejoining, a change of spin or the need to line up can make the real rate lower by powers of ten. Each is then slowed to 100 Pa of N2 by Lindemann and Hinshelwood's formula, with strong collisions and harmonic states. They're forward rates alone, and an error of 10 kJ/mol changes one 8-fold at 300 °C. The shared entropies' error can be tenfold too, and isn't in the spread."}, "check_against_measurements": "On 30 measured transition metals' bond enthalpies (nearly all to F, Cl or methyl, and none of them to Zr or Hf), ωB97M-V is off by a mean of 18 kJ/mol (4.8%), and passes the marks that were set beforehand. Those had too few cases like this molecule's fastest channel to check it. Against 5 measured rates of silanes' and aluminium alkyls' eliminations at high pressure, the rates were off by a mean factor of 18.1 in ωB97M-V, 19.8 in PBE0-D3(BJ) and 86.0 in r²SCAN-D4. As free-energy barriers, in ωB97M-V, 8 differences between them of over 0.2 eV (0.68 on average) were 29% off, and 100% had the right sign. So ωB97M-V missed our pass mark (tenfold, with differences under 50% off and 85% right in sign). No transition metal's rate was checked, nor the slowing at low pressure.", "searched": {"starts_of_the_molecule": 20, "channels_ranked_by_the_learned_potential": 3, "saddles_sought": 0, "saddles_that_it_found": 0}, "doubts": ["Some of these results are doubtful; see the notes after them."], "channels": [{"reaction": "WOI4 → WOI3 + I", "how": "a ligand leaves the metal", "products_less_the_molecule": {"enthalpy_at_298_K_kJ_per_mol": {"ωB97M-V": 86.4, "PBE0-D3(BJ)": 123.7, "r²SCAN-D4": 129.7, "ωB97M(2)": 123.0, "CCSD(T)": 115.1}, "agreement": "They agree on its sign, and span 43 kJ/mol, or 50% of ωB97M-V's.", "the_same_in_plane_waves": {"rev-vdW-DF2": 147.4, "r²SCAN+rVV10": 133.8, "optB88-vdW": 145.3, "RPBE": 110.9}, "spin–orbit_shift_within_those_kJ_per_mol (self-consistent two-component PBE0's)": -28.1, "PBE0-D3(BJ)_entropy_at_298_K_and_1_bar_J_per_mol_K": 156}, "ceiling_on_the_forward_rate_at_300_°C": {"log10_per_s_in_100_Pa_of_N2": {"ωB97M-V": 5.0, "PBE0-D3(BJ)": 3.0, "r²SCAN-D4": 2.7, "ωB97M(2)": 3.1, "CCSD(T)": 3.5}, "in_ωB97M-V": {"at_high_pressure": {"log10_per_s": 9.9, "Arrhenius_energy_kJ_per_mol": 85, "log10_of_the_prefactor_per_s": 17.7}, "log10_of_the_share_of_10_Pa_of_this_reactant_that_this_step_alone_would_split_at_equilibrium": 0.0}}}, {"reaction": "WOI4 → WI4 + O", "how": "a ligand leaves the metal", "products_less_the_molecule": {"enthalpy_at_298_K_kJ_per_mol": {"ωB97M-V": 517.1, "PBE0-D3(BJ)": 529.4, "r²SCAN-D4": 562.0, "ωB97M(2)": 563.7, "CCSD(T)": 547.4}, "agreement": "They agree on its sign, and span 47 kJ/mol, or 9% of ωB97M-V's.", "the_same_in_plane_waves": {"rev-vdW-DF2": 619.9, "r²SCAN+rVV10": 563.9, "optB88-vdW": 609.4, "RPBE": 569.7}, "spin–orbit_shift_within_those_kJ_per_mol (self-consistent two-component PBE0's)": 0.6, "PBE0-D3(BJ)_entropy_at_298_K_and_1_bar_J_per_mol_K": 140}, "ceiling_on_the_forward_rate_at_300_°C": {"log10_per_s_in_100_Pa_of_N2": {"ωB97M-V": -29.9, "PBE0-D3(BJ)": -31.1, "r²SCAN-D4": -34.0, "ωB97M(2)": -34.2, "CCSD(T)": -32.7}, "in_ωB97M-V": {"at_high_pressure": {"log10_per_s": -29.9, "Arrhenius_energy_kJ_per_mol": 514, "log10_of_the_prefactor_per_s": 16.9}, "log10_of_the_share_of_10_Pa_of_this_reactant_that_this_step_alone_would_split_at_equilibrium": -17.9}}}], "these_channels_together": {"conditions": "10 Pa of the vapour in 100 Pa of N2. In ωB97M-V at 300 °C the fastest is WOI4 → WOI3 + I, which has only a ceiling. It's for single molecules, with no oligomer counted.", "fastest_of_them_at_300_°C": "the same in every method", "log10_of_the_ceiling_on_the_forward_rate_per_s": {"100 °C": {"ωB97M-V": 2.3, "PBE0-D3(BJ)": -1.5, "r²SCAN-D4": -2.1, "ωB97M(2)": -1.4, "CCSD(T)": -0.6}, "200 °C": {"ωB97M-V": 4.0, "PBE0-D3(BJ)": 1.4, "r²SCAN-D4": 0.9, "ωB97M(2)": 1.4, "CCSD(T)": 2.0}, "300 °C": {"ωB97M-V": 5.0, "PBE0-D3(BJ)": 3.0, "r²SCAN-D4": 2.7, "ωB97M(2)": 3.1, "CCSD(T)": 3.5}, "400 °C": {"ωB97M-V": 5.6, "PBE0-D3(BJ)": 4.1, "r²SCAN-D4": 3.8, "ωB97M(2)": 4.1, "CCSD(T)": 4.5}}, "spread_across_methods_in_powers_of_ten": {"100 °C": 4.4, "200 °C": 3.1, "300 °C": 2.3, "400 °C": 1.8}, "°C_at_which_the_ceiling_on_the_forward_rate_reaches_0.01_per_s": {"ωB97M-V": "under 25", "PBE0-D3(BJ)": 85, "r²SCAN-D4": 105, "ωB97M(2)": 85, "CCSD(T)": 65}, "°C_at_which_WOI4 → WOI3 + I_alone_would_split_1%_of_10_Pa_of_its_reactant_at_equilibrium": {"ωB97M-V": "under 25", "PBE0-D3(BJ)": 125, "r²SCAN-D4": 145, "ωB97M(2)": 125, "CCSD(T)": 100}}, "species": [{"species": "WOI4", "spin_in_ωB97M-V": "singlet", "in_PBE0-D3(BJ)": {"ligands": [{"ligand": "I", "count": 4, "distances_Å": {"W–I": [2.666]}, "summed_bond_order": 0.93, "intrinsic_charge_e": -0.19}, {"ligand": "O", "count": 1, "distances_Å": {"W–O": [1.66]}, "summed_bond_order": 2.0, "intrinsic_charge_e": -0.39}], "centre's_charge_e": {"intrinsic": 1.16, "Bader": 2.04}, "dipole_moment_D": 0.81, "highest_filled_level_eV": -7.07, "orbital_gap_eV": 2.05, "zero_point_energy_kJ_per_mol": 15.5, "entropy_at_298_K_J_per_mol_K": 455, "atoms_Å": "W 0.000 0.000 0.000; I -0.451 -1.957 -1.754; I 0.788 -1.896 1.702; I 0.334 1.612 -2.099; I 1.570 1.673 1.358; O -1.522 0.386 0.538"}}, {"species": "WOI3", "spin_in_ωB97M-V": "doublet", "spins_relaxed_in_DFT": ["doublet"], "in_PBE0-D3(BJ)": {"ligands": [{"ligand": "I", "count": 3, "distances_Å": {"W–I": [2.599]}, "summed_bond_order": 1.04, "intrinsic_charge_e": -0.19}, {"ligand": "O", "count": 1, "distances_Å": {"W–O": [1.668]}, "summed_bond_order": 1.98, "intrinsic_charge_e": -0.46}], "centre's_charge_e": {"intrinsic": 1.06, "Bader": 1.86}, "atoms_Å": "W 0.000 0.000 0.000; I 0.043 2.220 1.351; I -2.503 -0.636 0.288; I 0.675 0.331 -2.481; O 0.896 -1.117 0.856"}}, {"species": "I", "spin_in_ωB97M-V": "doublet"}, {"species": "WI4", "spin_in_ωB97M-V": "triplet", "spins_relaxed_in_DFT": ["singlet", "triplet"], "other_low_spins'_electronic_energies_over_it_kJ_per_mol": {"broken-symmetry singlet": {"ωB97M-V": 28.9, "PBE0-D3(BJ)": 29.9, "r²SCAN-D4": 33.6, "ωB97M(2)": 25.7}}, "in_PBE0-D3(BJ)": {"ligands": [{"ligand": "I", "count": 4, "distances_Å": {"W–I": [2.573]}, "summed_bond_order": 1.11, "intrinsic_charge_e": -0.17}], "centre's_charge_e": {"intrinsic": 0.67, "Bader": 1.33}, "atoms_Å": "W 0.000 0.000 0.000; I -1.213 2.249 -0.294; I -1.674 -1.921 -0.354; I 1.892 -0.180 -1.734; I 0.995 -0.136 2.369"}}, {"species": "O", "spin_in_ωB97M-V": "triplet", "other_low_spins'_electronic_energies_over_it_kJ_per_mol": {"broken-symmetry singlet": {"ωB97M-V": 85.8, "PBE0-D3(BJ)": 72.3, "r²SCAN-D4": 61.5, "ωB97M(2)": 87.5}}}], "relaxed_again_in_plane_waves": {"method": "From the same search, relaxed in rev-vdW-DF2 with the spin held, and with vibrations by finite differences. Its entropy is harmonic, at 1 bar, with softer modes raised to 50 cm⁻¹.", "species": [{"species": "WOI4", "in_rev-vdW-DF2": {"spin": "singlet", "entropy_at_298_K_J_per_mol_K": 467, "wavenumbers_cm⁻¹_(imaginary_as_negative)": "11 71 71 90 102 121 172 182 182 225 225 1008"}}]}, "notes_on_the_results": {"doubts": ["ωB97M-V's energy of WOI4 → WOI3 + I is 29 kJ/mol below CCSD(T)'s 145 (both electronic), so the main value is unsure.", "ωB97M-V's energy of WOI4 → WI4 + O is 30 kJ/mol below CCSD(T)'s 552 (both electronic), so the main value is unsure."]}, "run_times": ["search over shapes, conformers and spins, with the learned potential OrbMol-v2, 3 runs (5 to 6 atoms): 22 to 50 s each on 4 vCPUs (AMD EPYC).", "rev-vdW-DF2 relaxations and vibrations in plane waves, in the DFT code (6 atoms): 559 s on 8 vCPUs (AMD EPYC).", "single points in four functionals in plane waves, in the DFT code, 6 runs (1 to 6 atoms): 57 to 297 s each on 8 vCPUs (AMD EPYC).", "PBE0-D3(BJ) relaxations and vibrations, in the DFT code, 3 runs (5 to 6 atoms): 1,410 to 5,692 s each on 8 vCPUs (AMD EPYC).", "single points in four functionals, with PBE0's charges and bond orders, in the DFT code, 4 runs (5 to 6 atoms): 189 to 441 s each on 8 vCPUs (AMD EPYC).", "survey of the ways to fall apart, with the learned potential OrbMol-v2 (6 atoms): 41 s on 4 vCPUs (AMD EPYC).", "PBE0 single points without and with spin–orbit coupling, in the DFT code, 2 runs (5 to 6 atoms): 28 to 152 s each on 8 vCPUs (AMD EPYC).", "CCSD(T) in a triple-zeta basis, and MP2 in a quadruple-zeta one, in the DFT code (6 atoms): 129 s on 32 vCPUs (AMD EPYC).", "PBE0 single points without and with spin–orbit coupling, in the DFT code, 3 runs (1 to 5 atoms): 5 to 111 s each on 4 vCPUs (AMD EPYC).", "CCSD(T) in a triple-zeta basis, and MP2 in a quadruple-zeta one, in the DFT code (5 atoms): 1,101 s on 16 vCPUs (AMD EPYC).", "PBE0-D3(BJ) relaxations and vibrations, in the DFT code, 2 runs (1 atoms): 7 to 8 s each on 4 vCPUs (AMD EPYC).", "single points in four functionals, with PBE0's charges and bond orders, in the DFT code, 3 runs (1 atoms): 4 to 8 s each on 4 vCPUs (AMD EPYC).", "CCSD(T) in a triple-zeta basis, and MP2 in a quadruple-zeta one, in the DFT code, 2 runs (1 atoms): 3 to 5 s each on 4 vCPUs (AMD EPYC).", "CCSD(T) in a triple-zeta basis, and MP2 in a quadruple-zeta one, in the DFT code (5 atoms): 67 s on one H200."]}